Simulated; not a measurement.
{"formula": "Cs2TiTe3", "space_group": "Cmcm", "property": "orbital make-up of the electronic states", "method": {"name": "r²SCAN+rVV10, with Löwdin's projections of the states", "program": "our DFT code", "known_error": "In our tests on 61 crystals, our DFT code and VASP agreed within 0.05 eV on a centre and 1 point on a share nine times in ten, but another choice of orbitals often changes a share by 10 to 60% of itself, and typically moves a centre by 0.1 eV, or by 0.3 for an early metal's d and 0.7 for a metal's p."}, "notes": ["Our DFT code projects the states on free atoms' orbitals, made orthogonal by Löwdin's method, and our own script averages over energy, so counts and shares are approximate.", "A shell's centre is the mean energy of the middle 80% of its filled states, over all its element's atoms, and its marks are the means around their 10% and 90% points. Its count includes its share of the bonds, so a formally empty shell has one too.", "Energies are from the valence-band top, and states are counted down to −17 eV. A shell may have gaps between its marks, so its centre is a mean and needn't be a level. Weight in a distant band can pull a mark far out, and the centre too.", "The shares of the highest filled and the lowest empty state are means over any states that are degenerate with them. Those within 0.3 eV can differ, since a flatter band nearby can outweigh that state.", "The rest of the states lies in shells that aren't named, such as most elements' outer s, or in no orbital, as between the atoms. Most metals' empty p shells aren't projected on, so their neighbours' counts and shares take in part of that weight.", "The empty d shell of Cs isn't projected on, so the other atoms' shares take in part of that weight.", "These states are calculated without spin–orbit coupling, which would split Cs 5p and Te 5p.", "The remaining notes are on the crystal's structure and ground state.", "Without spin–orbit coupling, a narrow gap in r²SCAN+rVV10 of a compound of Sb, Te, Hg or Tl can be too wide as well as too narrow."], "structure": {"cell": {"a": 13.427, "b": 10.114, "c": 7.357}, "sites": [["Cs", "8g", 0.1499, 0.1688, 0.25], ["Ti", "4c", 0, 0.5809, 0.25], ["Te", "4c", 0, 0.8362, 0.25], ["Te", "8e", 0.3615, 0, 0]], "relaxed_in": "r²SCAN+rVV10", "starting_structure": "a calculated one, made by putting other elements into a structure from the Materials Project or the Crystallography Open Database and relaxing it with the learned potential PET-OMat"}, "values": {"filled_shells": {"Cs 5p": {"electrons_per_atom": 6.0, "centre_eV": -8.86, "lower_mark_eV": -9.2, "upper_mark_eV": -8.7}, "Ti 3d": {"electrons_per_atom": 2.7, "centre_eV": -1.94, "lower_mark_eV": -4.7, "upper_mark_eV": -0.9}, "Te 5s": {"electrons_per_atom": 1.8, "centre_eV": -10.47, "lower_mark_eV": -11.2, "upper_mark_eV": -9.1}, "Te 5p": {"electrons_per_atom": 4.8, "centre_eV": -1.88, "lower_mark_eV": -3.3, "upper_mark_eV": -0.7}}, "shares_within_0.3_eV_of_the_valence_band_top_percent": {"Te 5p": 78, "Ti 3d": 19, "the rest": 3}, "shares_within_0.3_eV_of_the_conduction_band_bottom_percent": {"Ti 3d": 84, "Te 5p": 8, "Te 5s": 1, "the rest": 7}, "shares_of_the_highest_filled_state_percent": {"Te 5p": 76, "Ti 3d": 22, "the rest": 2}, "shares_of_the_lowest_empty_state_percent": {"Ti 3d": 86, "Te 5p": 4, "Te 5s": 1, "the rest": 9}}, "ground_state": {"method": "r²SCAN+rVV10", "program": "our DFT code", "energy_above_hull_meV_per_atom": 0, "magnetic_order": "none"}, "notes_on_the_results": {"notes": ["The highest energy at which Cs 5p holds most of the states is −8.54 eV, and the next band begins 4.35 eV above that."]}, "run_times": {"this_property": ["Our DFT code, r²SCAN+rVV10 single point with density of states (12 atoms, 4×4×4 k-mesh, 392-point k-mesh for the density of states): 40 s on 16 vCPUs (AMD EPYC)."]}}